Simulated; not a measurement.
{"formula": "SrZn3Al", "space_group": "I4mm", "property": "plasma frequency and Fermi velocity", "method": {"name": "r²SCAN", "program": "The DFT code and BoltzTraP2 26.3.1", "known_error": "In our tests on 28 metals, its plasma frequencies missed the measured ones by 13% in the median and were mostly too high, most of all in the magnets Fe and FeSn, at 1.7 and 2.6 times the measured."}, "notes": ["BoltzTraP2 interpolated the bands from 444 irreducible k-points. The sums over the Fermi surface are at 300 K, without spin–orbit coupling. The plasma frequency is Drude's, unscreened. All electrons are taken to have one mean free path λ, which isn't calculated. Correlations that make electrons heavier are left out."], "structure": {"cell": {"a": 4.389, "c": 10.667}, "sites": [["Sr", "2a", 0, 0, 0], ["Zn", "2a", 0, 0, 0.3814], ["Zn", "4b", 0, 0.5, 0.2537], ["Al", "2a", 0, 0, 0.6267]], "relaxed_in": "r²SCAN", "starting_structure": "a calculated one from the Alexandria database"}, "values": {"plasma_frequency_eV": 5.99, "rms_fermi_velocity_1e5_m_per_s": 8.07, "resistivity_times_mean_free_path_1e-16_ohm_m2": 11.5, "lowest_plasma_frequency_eV": 5.95, "highest_plasma_frequency_eV": 6.07, "resistivity_times_mean_free_path_along_best_axis_1e-16_ohm_m2": 11.0, "resistivity_times_mean_free_path_along_worst_axis_1e-16_ohm_m2": 12.7}, "ground_state": {"method": "r²SCAN", "program": "dft", "energy_above_hull_meV_per_atom": 44, "magnetic_order": "none"}, "notes_on_the_results": {"notes": ["The plasma frequency is 5.95 eV in the ab plane and 6.07 along c, with a root mean square of 5.99. On their own k-mesh, these sums have 0.43 states per eV and atom at the Fermi level.", "The resistivity times λ is 11.0 × 10⁻¹⁶ Ω m² in the ab plane and 12.7 along c, with a harmonic mean of 11.5."]}, "run_times": {"this_property": ["r²SCAN single point with band energies, 4 runs (5 atoms, 512 k-points): from 10 s (bands at 89 k-points) to 27 s (bands at 320 k-points) on 4 vCPUs (AMD EPYC), summing to 77 s.", "r²SCAN single point with band energies (5 atoms, 512 k-points, bands at 444 k-points): 10 s on 16 vCPUs (AMD EPYC).", "BoltzTraP2, band interpolation and Boltzmann transport, 3 runs (5 atoms, 4 bands): from 8 s (89 irreducible k-points) to 12 s (444 irreducible k-points) on 4 vCPUs (AMD EPYC), summing to 29 s.", "Together these used 9.7 vCPU-minutes."]}}